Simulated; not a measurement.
{"formula": "SrCaPd2Sn4", "space_group": "Amm2", "property": "orbital make-up of the electronic states", "method": {"name": "r²SCAN, with Löwdin's projections of the states", "program": "our DFT code", "known_error": "In our tests on 61 crystals, our DFT code and VASP agreed within 0.05 eV on a centre and 1 point on a share nine times in ten, but another choice of orbitals often changes a share by 10 to 60% of itself, and typically moves a centre by 0.1 eV, or by 0.3 for an early metal's d and 0.7 for a metal's p."}, "notes": ["Our DFT code projects the states on free atoms' orbitals, made orthogonal by Löwdin's method, and our own script averages over energy, so counts and shares are approximate.", "A shell's centre is the mean energy of the middle 80% of its filled states, over all its element's atoms, and its marks are the means around their 10% and 90% points. Its count includes its share of the bonds, so a formally empty shell has one too.", "Energies are from the Fermi level, and states are counted down to −12 eV, or −17 for Sn 5s and Sn 5p. A shell may have gaps between its marks, so its centre is a mean and needn't be a level. Weight in a distant band can pull a mark far out, and the centre too.", "Densities of states are of both spins, and are converged to about 5%, except beside narrow peaks and in dips. Those at the Fermi level are averaged over about 0.1 eV, so beside a steep edge they take in its tail.", "The rest of the states lies in shells that aren't named, such as most elements' outer s, or in no orbital, as between the atoms. Most metals' empty p shells aren't projected on, so their neighbours' counts and shares take in part of that weight.", "The empty d shells of Sr and Ca are projected on for the shares, and not for the counts.", "The d shells of Sr and Ca are wide enough to take in part of the neighbours' states, so their weight at the Fermi level can be too high.", "These states are calculated without spin–orbit coupling, which would split Sn 5p."], "structure": {"cell": {"a": 7.526, "b": 4.461, "c": 11.567}, "sites": [["Sr", "2a", 0, 0, 0], ["Ca", "2b", 0.5, 0, 0.1305], ["Pd", "2a", 0, 0, 0.2721], ["Pd", "2b", 0.5, 0, 0.8593], ["Sn", "4c", 0.2052, 0, 0.7108], ["Sn", "4c", 0.3002, 0, 0.4163]], "relaxed_in": "r²SCAN", "starting_structure": "a calculated one from the Open Quantum Materials Database"}, "values": {"filled_shells": {"Pd 4d": {"electrons_per_atom": 9.4, "centre_eV": -3.52, "lower_mark_eV": -4.8, "upper_mark_eV": -2.2}, "Sn 5s": {"electrons_per_atom": 1.6, "centre_eV": -7.38, "lower_mark_eV": -9.6, "upper_mark_eV": -2.1}, "Sn 5p": {"electrons_per_atom": 3.0, "centre_eV": -2.88, "lower_mark_eV": -6.3, "upper_mark_eV": -0.7}}, "states_at_the_fermi_level_per_eV_per_atom": 0.32, "mean_states_per_eV_per_atom_in_ranges_from_the_fermi_level": {"−1.5 to 0 eV": 0.41, "−0.3 to 0 eV": 0.32, "0 to 0.3 eV": 0.34, "0 to 1.5 eV": 0.4}, "shares_at_the_fermi_level_percent": {"Sn 5p": 48, "Sr 4d": 12, "Pd 4d": 12, "Ca 3d": 10, "Sn 5s": 10, "the rest": 7}, "states_at_the_fermi_level_per_eV_per_atom_of_its_element": {"Sr 4d": 0.31, "Ca 3d": 0.26, "Pd 4d": 0.15, "Sn 5s": 0.062, "Sn 5p": 0.31}}, "ground_state": {"method": "r²SCAN", "program": "our DFT code", "energy_above_hull_meV_per_atom": 12, "magnetic_order": "none"}, "notes_on_the_results": {"notes": ["Within 1.5 eV of the Fermi level the density of states, per eV and atom and averaged over about 0.1 eV, is highest (0.69) at the upper end of that range. Within 1.5 eV of the Fermi level it is lowest (0.28) at +0.55 eV."]}, "run_times": {"this_property": ["Our DFT code, r²SCAN single point with density of states, 2 runs (8 atoms, 405 k-points, 2,304-point k-mesh for the density of states): 53 to 60 s each on 16 vCPUs (AMD EPYC).", "Of these, the runs added for the analysis of the shells (methods run: r²SCAN) used 16 vCPU-minutes.", "Of these, the runs added for the analysis of the Fermi level (methods run: r²SCAN) used 14 vCPU-minutes.", "A calculation may also rest on runs that weren't added for it."]}}